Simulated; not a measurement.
{"formula": "Mn3OF5", "space_group": "P1", "property": "relaxed structure and formation energy", "method": {"name": "r²SCAN+U (U = 1.7 eV on Mn)", "program": "dft", "known_error": "On oxides and halides with a U in our tests, it missed measured formation enthalpies by 0.03 eV per atom and volumes by 1% on average. Its competing phases and elements may have used any of our builds. Put on one zero, their energies agreed within 0.13 meV per atom in nine of ten, but about one magnetic run in fifty ended in another state."}, "notes": ["A learned potential took the relaxation's first steps, and DFT finished it. No distortion of lower symmetry was looked for, except any that an order of spins or orbitals brings, so the crystal may be unstable against one.", "The hull is built from a list of measured and predicted phases of these elements, in the same method. Most of those were relaxed by a learned potential and then loosely by DFT, which in a few left the potential's cell as it was.", "The energies of the metals with a U, and of O₂, F₂ and Cl₂, each have a shift that is fitted to measured formation enthalpies.", "In our tests on fluorides of Cr and Co, the method favoured the metal's higher valence by about 0.2 eV per metal atom, which bears on the energy above the hull.", "A label such as Mn1 counts that element's sites, in the structure's order.", "The formation energy is relative to Mn's fitted energy, O₂'s fitted energy and F₂'s fitted energy.", "Its gap is called direct or indirect in the zone of the magnetic cell, which is twice as large as the crystal's primitive cell and folds its bands.", "In our tests on five chlorides and bromides, the gap in r²SCAN with a U was up to 1.5 eV too narrow. We have tested no fluoride, whose gap may be several eV too narrow.", "r²SCAN+U can choose the wrong magnetic order, or give one to a crystal that really has none."], "caution": "Some of these results are doubtful; see the notes after them.", "structure": {"cell": {"a": 5.748, "b": 5.791, "c": 7.436, "alpha": 73.98, "beta": 74.02, "gamma": 72.06}, "sites": [["Mn", "1a", 0, 0, 0], ["Mn", "1a", 0.0036, 0.9844, 0.4759], ["Mn", "1a", 0.2966, 0.3056, 0.1489], ["Mn", "1a", 0.3237, 0.311, 0.6683], ["Mn", "1a", 0.6621, 0.6473, 0.8211], ["Mn", "1a", 0.6811, 0.6012, 0.3115], ["O", "1a", 0.22, 0.2327, 0.953], ["O", "1a", 0.975, 0.2965, 0.3162], ["F", "1a", 0.0357, 0.6481, 0.6393], ["F", "1a", 0.0806, 0.0896, 0.6806], ["F", "1a", 0.3006, 0.6809, 0.9925], ["F", "1a", 0.3724, 0.9094, 0.3236], ["F", "1a", 0.4079, 0.3904, 0.3519], ["F", "1a", 0.5809, 0.5278, 0.6117], ["F", "1a", 0.6341, 0.008, 0.6438], ["F", "1a", 0.6572, 0.282, 0.0066], ["F", "1a", 0.7813, 0.7455, 0.021], ["F", "1a", 0.8992, 0.8517, 0.3]], "relaxed_in": "r²SCAN+U (U = 1.7 eV on Mn)", "before_relaxation": {"source": "a calculated one from the Materials Project", "space_group": "P1", "cell": {"a": 5.858, "b": 5.892, "c": 7.575, "alpha": 73.76, "beta": 73.48, "gamma": 71.9}, "sites": [["Mn", "1a", 0, 0, 0], ["Mn", "1a", 0.0011, 0.9931, 0.4816], ["Mn", "1a", 0.2995, 0.3104, 0.1531], ["Mn", "1a", 0.3221, 0.3159, 0.6735], ["Mn", "1a", 0.6618, 0.6512, 0.8261], ["Mn", "1a", 0.683, 0.6138, 0.3194], ["O", "1a", 0.2186, 0.2274, 0.9609], ["O", "1a", 0.9763, 0.3152, 0.3242], ["F", "1a", 0.0293, 0.6438, 0.6432], ["F", "1a", 0.0872, 0.0849, 0.6924], ["F", "1a", 0.2985, 0.681, 0.9924], ["F", "1a", 0.372, 0.921, 0.3295], ["F", "1a", 0.4195, 0.3996, 0.3547], ["F", "1a", 0.5711, 0.5402, 0.6175], ["F", "1a", 0.6353, 0.0145, 0.6526], ["F", "1a", 0.6613, 0.2847, 0.0034], ["F", "1a", 0.7759, 0.7508, 0.0269], ["F", "1a", 0.8953, 0.867, 0.2983]]}}, "values": {"formation_energy_eV_per_atom": -2.731, "energy_above_hull_meV_per_atom": 36, "band_gap_eV": 0.65, "gap_is_direct": false, "least_direct_gap_eV": 0.71, "density_g_per_cm3": 4.14, "volume_Å3_per_atom": 12.3, "magnetic_order": "antiferromagnetic", "kind_of_order_is_decided_in_this_method": true, "net_moment_μB_per_formula_unit": 0.0, "dimensions_of_bonding": 3, "is_polar": true, "nearest_neighbours_Å": {"Mn–O": 1.82, "Mn–F": 1.97}, "neighbours": {"Mn1, Mn2, Mn4 and Mn6": "1 O at 1.86 to 2.03 Å and 5 F at 1.97 to 2.23 Å [MnOF₅ octahedron, uneven bonds, angles 75 to 110°]", "Mn3": "2 O at 1.82 and 1.93 Å and 4 F at 2.02 to 2.28 Å [MnO₂F₄ octahedron, uneven bonds, angles 75 to 111°]", "Mn5": "6 F at 2.07 to 2.20 Å [MnF₆ octahedron, angles 74 to 111°]", "O1 and O2": "3 Mn at 1.82 to 2.03 Å", "F1, F2, F3, F7, F8 and F9": "3 Mn at 1.97 to 2.23 Å", "F4 and F5": "3 Mn at 2.02 to 2.28 Å", "F6 and F10": "3 Mn at 1.98 to 2.16 Å"}, "shortest_distances_of_other_pairs_Å": {"Mn–Mn": 3.06}, "lowest_mixture_of_other_formulas": [{"formula": "MnF2", "space_group": "P4_2/mnm", "share_of_atoms": 0.833, "formation_energy_eV_per_atom": -2.953, "structure_is_from": "the Materials Project"}, {"formula": "MnO2", "space_group": "P4_2/mnm", "share_of_atoms": 0.167, "formation_energy_eV_per_atom": -1.836, "structure_is_from": "the Materials Project"}], "energy_above_that_mixture_meV_per_atom": 36}, "notes_on_the_results": {"notes": ["Through their 1 O and 5 F, Mn1, Mn2, Mn4 and Mn6 each share edges with 2 Mn, and corners with 8 Mn (Mn–O/F–Mn 117 to 140°). Through its 2 O and 4 F, Mn3 shares edges with 2 Mn, and corners with 8 Mn (Mn–O/F–Mn 122 to 136°). Through its 6 F, Mn5 shares edges with 2 Mn, and corners with 8 Mn (Mn–F–Mn 118 to 134°).", "Another structure of this formula, one from the Materials Project in space group C2/m, lies 15 meV per atom below the crystal. That structure has a formation energy of −2.746 eV per atom and 12.5 Å³ per atom, and is listed with 18 atoms in its primitive cell. On its own mesh of k-points, that structure's gap is 1.2 eV in r²SCAN+U (a full calculation may find another magnetic order, and a gap that differs by about 1 eV).", "Occupations of the d shells' natural orbitals, out of 1 for each spin, with U = 1.7 eV on Mn: Mn1, majority 1.00 × 3, 0.99, 0.98 and minority 0.09, 0.06, 0.04, 0.02 × 2; Mn2, majority 1.00, 0.99 × 3, 0.55 and minority 0.17, 0.10, 0.08, 0.05, 0.04; Mn3, majority 1.00, 0.99 × 2, 0.98, 0.53 and minority 0.20, 0.10, 0.09, 0.08, 0.04; Mn4, majority 1.00 × 3, 0.99, 0.94 and minority 0.09, 0.07, 0.04, 0.03, 0.02. Other sites are left out.", "The electrons with a U may settle in several states, and this is the lowest that a search found in this cell."]}, "run_times": {"relaxation_and_ground_state": ["The learned potential PET-OMat, first guess at the structure, which DFT may not use (18 atoms): 9 s on 4 vCPUs (Intel Xeon).", "r²SCAN+U single point, 62 runs (spin-polarised): from 10 s (18 atoms, 48 k-points) to 3.9 min (36 atoms, 105 k-points) on 16 vCPUs, summing to 38 min.", "r²SCAN+U search for the lowest filling of the orbitals, 2 runs (spin-polarised, light settings): 69 s (36 atoms, 6 k-points) and 2.4 min (18 atoms, 12 k-points) on 4 vCPUs (Intel Xeon).", "r²SCAN+U relaxation, 10 runs (spin-polarised): from 36 s (18 atoms, 100 k-points, 8 steps) to 2.6 min (36 atoms, 36 k-points, 9 steps) on 16 vCPUs, summing to 16 min.", "r²SCAN+U single point with band energies, 3 runs (36 atoms, 105 k-points, spin-polarised): from 68 s (bands at 38 k-points) to 2.1 min (bands at 164 k-points) on 16 vCPUs, summing to 5.1 min.", "Together these used 16 vCPU-hours."]}}